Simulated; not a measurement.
{"title": "PH₃(g) → PH₂* + H*, at facing atoms of two dimer rows (bare Si and bare Si) on Si(001)-2×1", "sort": "dissociative adsorption", "process": "epitaxy on Si from the vapour, or its doping, pretreatment or contamination", "equation": "PH₃(g) → PH₂* + H*", "surface": "Si(001)-2×1: rows of dimers, eight to a cell. It is clean. The site is facing atoms of two dimer rows (Si and Si), which are bare. In the equation, * marks a group on the surface.", "molecules": ["phosphine"], "series": [{"series": "dissociative adsorption, as the site changes (reaction: PH₃(g) → PH₂* + H*; crystal: Si; face: (001)-2×1; cover of the other sites: none)", "what_changes": "the site", "here": "at facing atoms of two dimer rows (bare Si and bare Si)"}, {"series": "dissociative adsorption, as the reaction changes (crystal: Si; face: (001)-2×1; cover of the other sites: none; at facing atoms of two dimer rows (bare Si and bare Si))", "what_changes": "the reaction", "here": "PH₃(g) → PH₂* + H*"}], "method": {"slab": "The slab has 7 atomic layers, and was built at the bulk's r²SCAN+rVV10 lattice constants. Its lowest two layers are held, as is the underside's ending of H. The top's reconstruction and cover were chosen, and weren't tested against others. For this record DFT relaxed all but the 64 held atoms of the slab's 144 (Si₁₁₂H₃₂), in a periodic cell of 15.37 by 15.37 Å at 90° (2.36 nm²) that is 25 Å high.", "dft": "Plane-wave PAW DFT in our DFT code, with a cutoff of 510 eV (around which the plane waves fade out), the single k-point (0.25, 0.25), Gaussian smearing of 0.02 eV and a dipole correction. Each gas is one molecule in a box, at the same cutoff. Structures were converged on r²SCAN+rVV10's own forces, to 0.03 eV/Å unless a doubt says otherwise, by our optimiser, in which a learned potential only chooses the next point. Each energy is then a single point with a search for lower electronic states, magnetic ones included. The values in HSE06-D3(BJ), rev-vdW-DF2 and RPBE are such single points on r²SCAN+rVV10's structures, and not those methods' own minima or saddles. RPBE has no dispersion term, so can put a state that dispersion binds, as it does a large adsorbed molecule, far too high.", "search": "Paths were searched with the potential PET-MAD (PET-MAD-S 1.6, learned from r²SCAN without spin), with D3(BJ) added. From 2 choices of reacting atoms it relaxed 111 poses with the bonds half made, tried to climb from 16 of them to saddles, and drove the bonds from 10 other starts, and found 21 paths, repeats included. 3 of the lowest paths were then tried in DFT. The record gives one that runs downhill from the gas if there is one, and otherwise the lowest, preferring those without side reactions. Each saddle has a negative curvature in DFT, and was followed down on both sides. A lower path, or another reaction altogether, may exist. Any barrier between the gas and the path's start wasn't searched for in DFT.", "zero_point_terms": "They are harmonic, from the vibrations of 12 atoms at and around the reacting bonds, with all the others held. Each is for r²SCAN+rVV10's own states, and needn't suit a method whose value is between others.", "warnings": "The optimiser's points go through the program's interface for dynamics, which can warn of a trajectory's energy whenever the search jumps to an unrelated structure. A real change of electronic state at a given structure shows against its single point, and is then listed as a doubt."}, "known_errors": ["This sort of step missed our check against measurements. Against 3 measured activation energies of hydrides' and HCl's sticking on Si(001) and Ge(001), with zero-point terms added and the lowest of our mechanisms for each, r²SCAN+rVV10 was off by 0.33 eV on average (98% of their mean size), and too low in each. On the same structures the error was 0.26 eV (77%) in HSE06-D3(BJ), 0.21 eV (62%) in rev-vdW-DF2, 0.19 eV (57%) in RPBE. An apparent activation energy of sticking is only a rough measure of the saddle's energy from the gas.", "In 94 random steps of this kind, a second search with two to four times the tries found a path more than 0.1 eV lower, or one with no barrier, in 6, where barriers averaged 1.0 eV. Six slower ones hadn't ended, and neither search can find a mechanism that wasn't among its routes.", "On our structures, mostly of non-metals, VASP's single points repeated 133 of r²SCAN+rVV10's barriers to 0.008 eV on average (1% of their mean size), and 159 reaction energies to 0.012 eV (1%). A finer k-mesh moved such values by under 0.01 eV on average (under 1%), and by 0.17 eV at most.", "Energies are electronic ones, extrapolated to no smearing, with no zero-point, thermal or entropy terms and no spin–orbit coupling. They hold for this slab and coverage, and the slab's size wasn't varied for this case."], "doubts": ["Some of these results are doubtful; see the notes after them."], "reacting_bonds": {"site_and_mechanism": "PH₂ goes to a surface Si atom and H to the other", "bonds_to_form": ["P145–Si10", "H146–Si11"], "bonds_to_break": ["P145–H146"]}, "outcome": "One saddle was found on the path.", "values": [{"quantity": "barrier", "definition": "The energy of the saddle less that of the path's start.", "eV": {"r²SCAN+rVV10": 0.38, "HSE06-D3(BJ)": 0.49, "rev-vdW-DF2": 0.33, "RPBE": 0.4}, "agreement": "The slab's 3 methods with dispersion span 0.16 eV, or 42% of r²SCAN+rVV10's value.", "zero_point_term_to_add_eV": {"r²SCAN+rVV10": -0.13}}, {"quantity": "saddle's energy from the gas", "definition": "The energy of the saddle less that of the reactants apart. It's negative where the saddle lies below the gas's level.", "eV": {"r²SCAN+rVV10": -0.92, "HSE06-D3(BJ)": -0.93, "rev-vdW-DF2": -0.81, "RPBE": -0.31}, "agreement": "The slab's 3 methods with dispersion agree on the sign, and span 0.12 eV, or 13% of r²SCAN+rVV10's value. RPBE, without dispersion, has the same sign as r²SCAN+rVV10.", "zero_point_term_to_add_eV": {"r²SCAN+rVV10": -0.03}}, {"quantity": "reverse barrier", "definition": "The energy of the saddle less that of the path's end.", "eV": {"r²SCAN+rVV10": 1.28, "HSE06-D3(BJ)": 1.23, "rev-vdW-DF2": 0.94, "RPBE": 1.06}, "agreement": "The slab's 3 methods with dispersion span 0.34 eV, or 27% of r²SCAN+rVV10's value.", "zero_point_term_to_add_eV": {"r²SCAN+rVV10": -0.09}}, {"quantity": "adsorption energy", "definition": "The energy of the path's start less that of the reactants apart. It's negative where the gas binds. In that state Si10–P145 formed already, though none of the step's bonds has parted. Only places near the reacting sites were searched.", "eV": {"r²SCAN+rVV10": -1.3, "HSE06-D3(BJ)": -1.42, "rev-vdW-DF2": -1.14, "RPBE": -0.71}, "agreement": "The slab's 3 methods with dispersion agree on the sign, and span 0.28 eV, or 22% of r²SCAN+rVV10's value. RPBE, without dispersion, has the same sign as r²SCAN+rVV10.", "zero_point_term_to_add_eV": {"r²SCAN+rVV10": 0.1}}, {"quantity": "reaction energy", "definition": "The energy of the path's end less that of the reactants apart. It's negative where the step releases energy. The product is the minimum in which this path ends, relaxed again from a start with unpaired spins, and may not be the lowest.", "eV": {"r²SCAN+rVV10": -2.2, "HSE06-D3(BJ)": -2.16, "rev-vdW-DF2": -1.75, "RPBE": -1.36}, "agreement": "The slab's 3 methods with dispersion agree on the sign, and span 0.45 eV, or 20% of r²SCAN+rVV10's value. RPBE, without dispersion, has the same sign as r²SCAN+rVV10.", "zero_point_term_to_add_eV": {"r²SCAN+rVV10": 0.06}}], "rate_constants": {"about": "log₁₀ of rates in s⁻¹ over one saddle at one site, by harmonic transition-state theory. Each takes its method's energies, and r²SCAN+rVV10's quantum vibrations of the atoms that the zero-point terms cover, with those under 50 cm⁻¹ raised to that. The spread is that of the methods with dispersion. It isn't the whole error, since tunnelling, other paths, anharmonic motion and the other atoms' entropy are left out. None is given where a barrier is too low for the theory, or from a molecule that the method binds by under 3kT. They haven't been checked against measurements, and aren't rates of growth or etching.", "tables": [{"of": "From the path's start over the saddle. The molecule can desorb instead, so this doesn't rank gases by how readily they react.", "rates": [{"celsius": 400, "log10_per_second": {"r²SCAN+rVV10": 10.4, "HSE06-D3(BJ)": 9.6, "rev-vdW-DF2": 10.8, "RPBE": 10.2}, "spread_in_decades": 1.2}, {"celsius": 600, "log10_per_second": {"r²SCAN+rVV10": 10.9, "HSE06-D3(BJ)": 10.3, "rev-vdW-DF2": 11.2, "RPBE": 10.8}, "spread_in_decades": 0.9}, {"celsius": 800, "log10_per_second": {"r²SCAN+rVV10": 11.3, "HSE06-D3(BJ)": 10.7, "rev-vdW-DF2": 11.5, "RPBE": 11.1}, "spread_in_decades": 0.8}, {"celsius": 1000, "log10_per_second": {"r²SCAN+rVV10": 11.5, "HSE06-D3(BJ)": 11.0, "rev-vdW-DF2": 11.7, "RPBE": 11.4}, "spread_in_decades": 0.7}]}, {"of": "Backwards from the path's end over the saddle.", "rates": [{"celsius": 400, "log10_per_second": {"r²SCAN+rVV10": 3.6, "HSE06-D3(BJ)": 3.9, "rev-vdW-DF2": 6.1, "RPBE": 5.2}, "spread_in_decades": 2.5}, {"celsius": 600, "log10_per_second": {"r²SCAN+rVV10": 5.7, "HSE06-D3(BJ)": 5.9, "rev-vdW-DF2": 7.6, "RPBE": 7.0}, "spread_in_decades": 1.9}, {"celsius": 800, "log10_per_second": {"r²SCAN+rVV10": 7.0, "HSE06-D3(BJ)": 7.2, "rev-vdW-DF2": 8.6, "RPBE": 8.1}, "spread_in_decades": 1.6}, {"celsius": 1000, "log10_per_second": {"r²SCAN+rVV10": 7.9, "HSE06-D3(BJ)": 8.1, "rev-vdW-DF2": 9.2, "RPBE": 8.8}, "spread_in_decades": 1.3}]}]}, "notes": ["HSE06-D3(BJ)'s values are less sure, since the program warned of the surface before the step, the path's start, the saddle and the path's end (dispersion reference change)."], "states": {"about": "All of these are r²SCAN+rVV10's, unless a key names another method. An atom's number is its place in the cell, and a bonded neighbour is any atom within about 1.3 times the sum of the covalent radii, which at a saddle can be a mere contact. Energies count from the surface before the step, with any arriving gas far away. An imaginary wavenumber is from DFT's curvature along a direction that the optimiser's model gave, so its size is a lower limit. Stiff vibrations are the harmonic ones above 1300 cm⁻¹, of the atoms around the reacting bonds alone. Bader's charges are left out where their basins were doubtful, and on a slab with covalent bonds between like atoms, where their signs can mislead. Löwdin's are on another scale, and are too positive by the electrons that their orbitals miss, as their mean shows. Atoms' moments are Hirshfeld's. A slab's gap and edges are those of the whole thin slab at its k-points, surface states and underside included, so they aren't the material's own. Those points omit Γ, so they can overstate even the slab's gap, and serve only to compare states. Where a molecule has no bound empty level, its LUMO is a state of its box. The dipole is the whole cell's, and is positive where its positive end is on top.", "in_order": [{"state": "the surface before the step", "is": "a minimum", "bonded_neighbours_Å": {"Si10": "Si22 2.33, Si26 2.33, Si9 2.34", "Si11": "Si12 2.34, Si23 2.39, Si27 2.39"}, "loewdin_charges_e": {"Si10": 0.24, "Si11": -0.12, "mean of all atoms": 0.04}, "gap_eV": {"r²SCAN+rVV10": 0.58, "HSE06-D3(BJ)": 0.96}, "band_edges_from_the_vacuum_eV": {"r²SCAN+rVV10": {"highest_filled": -5.34, "lowest_empty": -4.76}, "HSE06-D3(BJ)": {"highest_filled": -5.51, "lowest_empty": -4.55}}, "dipole_e_Å": -0.33}, {"state": "the arriving gas", "is": "a molecule of PH₃", "lengths_Å": {"P145–H146": 1.42}, "stiff_vibrations_per_cm": [2395, 2403, 2405], "bonded_neighbours_Å": {"P145": "H146 1.42, H147 1.42, H148 1.42", "H146": "P145 1.42"}, "loewdin_charges_e": {"P145": 0.06, "H146": 0.04, "mean of all atoms": 0.05}, "homo_lumo_gap_eV": {"r²SCAN+rVV10": 6.77, "HSE06-D3(BJ)": 6.92}}, {"state": "the path's start", "is": "a minimum", "energy_eV": -1.3, "lengths_Å": {"P145–Si10": 2.29, "H146–Si11": 3.19, "P145–H146": 1.41}, "stiff_vibrations_per_cm": [2384, 2458, 2471], "bonded_neighbours_Å": {"Si10": "P145 2.29, Si26 2.36, Si22 2.36, Si9 2.43", "Si11": "Si12 2.35, Si27 2.39, Si23 2.39", "P145": "H148 1.41, H147 1.41, H146 1.41, Si10 2.29", "H146": "P145 1.41"}, "loewdin_charges_e": {"Si10": 0.1, "Si11": -0.19, "P145": 0.47, "H146": 0.07, "mean of all atoms": 0.04}, "gap_eV": {"r²SCAN+rVV10": 0.61, "HSE06-D3(BJ)": 0.99}, "dipole_e_Å": 0.2}, {"state": "the saddle", "is": "a saddle", "energy_eV": -0.92, "lengths_Å": {"P145–Si10": 2.3, "H146–Si11": 1.83, "P145–H146": 1.76}, "angles_deg": {"H146–P145–Si10": 127, "P145–H146–Si11": 160}, "imaginary_wavenumber_per_cm": 868, "stiff_vibrations_per_cm": [2417, 2437], "bonded_neighbours_Å": {"Si10": "P145 2.30, Si22 2.35, Si26 2.35, Si9 2.51", "Si11": "H146 1.83, Si27 2.37, Si23 2.37, Si12 2.41", "P145": "H148 1.41, H147 1.41, H146 1.76, Si10 2.30", "H146": "P145 1.76, Si11 1.83"}, "loewdin_charges_e": {"Si10": 0.12, "Si11": -0.06, "P145": 0.24, "H146": 0.01, "mean of all atoms": 0.04}, "gap_eV": {"r²SCAN+rVV10": 0.41, "HSE06-D3(BJ)": 0.77}, "dipole_e_Å": -0.02}, {"state": "the path's end", "is": "a minimum", "energy_eV": -2.2, "lengths_Å": {"P145–Si10": 2.27, "H146–Si11": 1.49, "P145–H146": 3.77}, "stiff_vibrations_per_cm": [2182, 2372, 2384], "bonded_neighbours_Å": {"Si10": "P145 2.27, Si22 2.36, Si26 2.36, Si9 2.40", "Si11": "H146 1.49, Si23 2.36, Si27 2.36, Si12 2.38", "P145": "H148 1.42, H147 1.42, Si10 2.27", "H146": "Si11 1.49"}, "loewdin_charges_e": {"Si10": 0.15, "Si11": 0.19, "P145": -0.01, "H146": -0.03, "mean of all atoms": 0.04}, "moments_muB": {"cell": 0.0, "Si12": -0.58, "Si9": 0.57}, "gap_eV": {"r²SCAN+rVV10": 0.6, "HSE06-D3(BJ)": 0.93}, "dipole_e_Å": -0.18}]}, "structures": {"about": "Positions in Å of the reacting groups and the atoms that hold them, with the vacuum along +z. The slab is periodic in its plane, so two bonded atoms may be printed a cell apart. The minima and saddles are r²SCAN+rVV10's.", "the path's start": "Si9 0.62 7.69 15.32; Si10 2.98 7.69 14.76; Si11 8.31 7.69 15.26; Si12 10.54 7.69 14.55; Si22 3.72 5.68 13.76; Si23 7.79 5.87 13.79; Si26 3.72 9.70 13.76; Si27 7.79 9.50 13.80; P145 4.05 7.69 16.78; H146 5.46 7.69 16.72; H147 3.79 6.59 17.62; H148 3.79 8.79 17.62", "the saddle": "Si9 0.74 7.69 15.39; Si10 3.19 7.69 14.88; Si11 8.20 7.69 15.14; Si12 10.55 7.69 14.61; Si22 3.72 5.69 13.74; Si23 7.75 5.83 13.74; Si26 3.72 9.68 13.74; Si27 7.75 9.54 13.74; P145 4.90 7.69 16.42; H146 6.63 7.68 16.08; H147 4.75 6.61 17.33; H148 4.75 8.77 17.33", "the path's end": "Si9 0.83 7.69 14.93; Si10 3.23 7.69 14.97; Si11 8.48 7.69 15.00; Si12 10.86 7.69 14.89; Si22 3.74 5.71 13.79; Si23 7.79 5.80 13.76; Si26 3.74 9.67 13.79; Si27 7.79 9.57 13.76; P145 4.22 7.69 17.01; H146 7.93 7.69 16.39; H147 3.41 6.65 17.54; H148 3.41 8.73 17.55"}, "notes_on_the_results": {"doubts": ["A further relaxation, which began with an unpaired electron on each lone dangling bond, lowered the path's end by 0.31 eV in r²SCAN+rVV10, and the values use that form. The way to it wasn't calculated, and any other state with two such bonds may be too high by about as much."]}, "run_times": ["relaxations with the learned potential PET-MAD and D3(BJ) (144 atoms): 34 s on 8 vCPUs (AMD EPYC).", "r²SCAN+rVV10 relaxation in our DFT code, with the learned potential PET-MAD choosing the steps, 6 runs (144 to 150 atoms): 44 to 195 s each on 16 vCPUs (AMD EPYC, Intel Xeon).", "r²SCAN+rVV10 single point in our DFT code, with a search for lower electronic states, 8 runs (144 to 148 atoms): 110 to 478 s each on 16 vCPUs (AMD EPYC, Intel Xeon).", "search for the step's paths with the learned potential PET-MAD and D3(BJ) (148 atoms): 2,007 s on 16 vCPUs (AMD EPYC).", "r²SCAN+rVV10 relaxation of a molecule in our DFT code, with the learned potential PET-MAD choosing the steps, 2 runs (4 atoms): 12 to 22 s each on 8 vCPUs (AMD EPYC).", "r²SCAN+rVV10 single point of a molecule in our DFT code, with a search for lower electronic states (4 atoms): 16 s on 8 vCPUs (AMD EPYC).", "r²SCAN+rVV10 search for saddles and their ends in our DFT code, with the learned potential PET-MAD choosing the steps (148 atoms): 1,148 s on 16 vCPUs (AMD EPYC).", "rev-vdW-DF2 single point of a molecule in our DFT code, with a search for lower electronic states (4 atoms): 9 s on 8 vCPUs (AMD EPYC).", "RPBE single point of a molecule in our DFT code, with a search for lower electronic states (4 atoms): 6 s on 8 vCPUs (AMD EPYC).", "HSE06-D3(BJ) single point of a molecule in our DFT code, with a search for lower electronic states (4 atoms): 10 s on 8 vCPUs (AMD EPYC).", "rev-vdW-DF2 single point in our DFT code, with a search for lower electronic states (144 atoms): 54 s on 16 vCPUs (AMD EPYC).", "RPBE single point in our DFT code, with a search for lower electronic states (144 atoms): 43 s on 16 vCPUs (AMD EPYC).", "HSE06-D3(BJ) single point in our DFT code, with a search for lower electronic states (144 atoms): 22 s on one H200.", "rev-vdW-DF2 single points on 3 structures in our DFT code, with a search for lower electronic states (148 atoms): 445 s on 16 vCPUs (Intel Xeon).", "RPBE single points on 3 structures in our DFT code, with a search for lower electronic states (148 atoms): 190 s on 16 vCPUs (AMD EPYC).", "HSE06-D3(BJ) single points on 3 structures in our DFT code, with a search for lower electronic states (148 atoms): 3,190 s on 16 vCPUs (AMD EPYC).", "r²SCAN+rVV10 force constants by finite differences in our DFT code, 4 runs (144 to 148 atoms): 545 to 5,234 s each on 16 vCPUs (AMD EPYC, Intel Xeon).", "r²SCAN+rVV10 force constants by finite differences in our DFT code (4 atoms): 36 s on 8 vCPUs (AMD EPYC)."]}